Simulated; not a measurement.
{"formula": "Sr2SnSi2", "space_group": "Cmmm", "property": "Mössbauer parameters", "of": {"nucleus": "119Sn"}, "method": {"name": "r²SCAN", "program": "dft", "known_error": "In our tests its isomer shifts missed 27 measured ones by 0.12 mm/s on average, and its splittings were typically a quarter off, and too large for tin(II)."}, "notes": ["The parameters are for atoms at rest. Velocities are for the γ ray of 23.87 keV. The splitting has the sign of eQVzz, for the excited level's tabulated quadrupole moment Q of −132 mb (Stone, IAEA, INDC(NDS)-0833, 2021).", "The isomer shift is against CaSnO₃ or SnO₂, from the density at the nucleus by a straight line that is fitted to the measured shifts of 27 sites. How well it ranks similar crystals hasn't been tested.", "Spin–orbit coupling is left out, which can move the gradients at and beside Sn. In our tests it moved some heavy elements' by next to nothing, and Bi's in Bi₂Se₃ by over half."], "structure": {"cell": {"a": 3.904, "b": 14.781, "c": 4.686}, "sites": [["Sr", "4i", 0, 0.1283, 0], ["Sn", "2c", 0.5, 0, 0.5], ["Si", "4j", 0, 0.2963, 0.5]], "relaxed_in": "r²SCAN", "starting_structure": "a calculated one, made by putting other elements into a structure from the Materials Project or the Crystallography Open Database and relaxing it with the learned potential PET-OMat"}, "values": {"sites": {"Sn": {"isomer_shift_mm_per_s": 2.4, "quadrupole_splitting_mm_per_s": 2.13, "Vzz_1e21_V_per_m2": -23.6, "asymmetry": 0.73, "Vzz_axis": "along c"}}}, "ground_state": {"method": "r²SCAN", "program": "dft", "energy_above_hull_meV_per_atom": 53, "magnetic_order": "none"}, "notes_on_the_results": {"notes": ["By Löwdin's projections, Sn's valence shell holds 1.46 s and 2.68 p electrons, of which the p orbital along the axis of Vzz holds 1.11 electrons, and the two across it 0.78 each on average. These counts move charge from anions to cations, so they compare only between sites with like neighbours, and to about 0.03 electron. In our tests such counts followed large changes of a gradient, but not always those of about 10%. In a few test crystals an s electron was worth about +3.6 mm/s of shift, and a p electron −0.4."]}, "run_times": {"this_property": ["r²SCAN single point with electric field gradients (5 atoms, 2,940 k-points): 12 s on 16 vCPUs (AMD EPYC).", "r²SCAN single point with electric field gradients (5 atoms, 1,512 k-points): 29 s on 4 vCPUs (Intel Xeon).", "r²SCAN single point (5 atoms, 756 k-points): 15 s on 4 vCPUs (AMD EPYC).", "Together these used 6.1 vCPU-minutes."]}}